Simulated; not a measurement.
{"formula": "Zr4SiC2S", "space_group": "P-6m2", "property": "orbital make-up of the electronic states", "method": {"name": "r²SCAN, with Löwdin's projections of the states", "program": "our DFT code", "known_error": "In our tests on 61 crystals, our DFT code and VASP agreed within 0.05 eV on a centre and 1 point on a share nine times in ten, but another choice of orbitals often changes a share by 10 to 60% of itself, and typically moves a centre by 0.1 eV, or by 0.3 for an early metal's d and 0.7 for a metal's p."}, "notes": ["Our DFT code projects the states on free atoms' orbitals, made orthogonal by Löwdin's method, and our own script averages over energy, so counts and shares are approximate.", "A shell's centre is the mean energy of the middle 80% of its filled states, over all its element's atoms, and its marks are the means around their 10% and 90% points. Its count includes its share of the bonds, so a formally empty shell has one too.", "Energies are from the Fermi level, and states are counted down to −17 eV. A shell may have gaps between its marks, so its centre is a mean and needn't be a level. Weight in a distant band can pull a mark far out, and the centre too.", "Densities of states are of both spins, and are converged to about 5%, except beside narrow peaks and in dips. Those at the Fermi level are averaged over about 0.1 eV, so beside a steep edge they take in its tail.", "The rest of the states lies in shells that aren't named, such as most elements' outer s, or in no orbital, as between the atoms. Most metals' empty p shells aren't projected on, so their neighbours' counts and shares take in part of that weight."], "structure": {"cell": {"a": 3.376, "c": 12.88}, "sites": [["Zr", "2g", 0, 0, 0.3579], ["Zr", "2h", "1/3", "2/3", 0.1625], ["Si", "1a", 0, 0, 0], ["C", "2i", "2/3", "1/3", 0.2609], ["S", "1d", "1/3", "2/3", 0.5]], "relaxed_in": "r²SCAN", "starting_structure": "a calculated one from the Open Quantum Materials Database"}, "values": {"filled_shells": {"Zr 4d": {"electrons_per_atom": 2.9, "centre_eV": -3.19, "lower_mark_eV": null, "upper_mark_eV": -0.6}, "Si 3p": {"electrons_per_atom": 2.8, "centre_eV": -2.6, "lower_mark_eV": -5.3, "upper_mark_eV": -1.2}, "C 2p": {"electrons_per_atom": 3.3, "centre_eV": -3.39, "lower_mark_eV": -4.6, "upper_mark_eV": -2.5}, "S 3p": {"electrons_per_atom": 4.6, "centre_eV": -5.17, "lower_mark_eV": -6.6, "upper_mark_eV": -3.1}}, "states_at_the_fermi_level_per_eV_per_atom": 0.41, "mean_states_per_eV_per_atom_in_ranges_from_the_fermi_level": {"−1.5 to 0 eV": 0.28, "−0.3 to 0 eV": 0.32, "0 to 0.3 eV": 0.32, "0 to 1.5 eV": 0.38}, "shares_at_the_fermi_level_percent": {"Zr 4d": 69, "Si 3p": 16, "C 2p": 6, "S 3p": 2, "the rest": 7}, "states_at_the_fermi_level_per_eV_per_atom_of_its_element": {"Zr 4d": 0.57, "Si 3p": 0.53, "C 2p": 0.11, "S 3p": 0.068}}, "ground_state": {"method": "r²SCAN", "program": "our DFT code", "energy_above_hull_meV_per_atom": 95, "magnetic_order": "none"}, "notes_on_the_results": {"notes": ["Part of Zr 4d lies far down, among the s bands, which pull its lower mark down to −8.5 eV, so that isn't given as a value.", "Within 1.5 eV of the Fermi level the density of states, per eV and atom and averaged over about 0.1 eV, is highest (0.57) at +0.80 eV. Within 1.5 eV of the Fermi level it is lowest (0.24) at −0.25 eV."]}, "run_times": {"this_property": ["Our DFT code, r²SCAN single point with density of states (8 atoms, 432 k-points, 2,420-point k-mesh for the density of states): 37 s on 4 vCPUs (AMD EPYC)."]}}